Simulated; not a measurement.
{"formula": "Ge2O3F2", "space_group": "P-1", "property": "surface energy and band edges", "of": {"face": "(1 1 0)", "termination": "O, with F (out of GeF) at 0.60 Å, half a plane of F at 1.08 Å, Ge (out of GeF) at 1.65 Å, Ge at 1.73 Å, O at 1.89 Å and O at 2.36 Å beneath it as cut"}, "method": {"name": "r²SCAN on a slab, with HSE06 for the band edges that are marked so", "program": "dft", "known_error": "In our tests on ten faces, ionisation energies were on average 0.4 eV off in HSE06 and 0.8 in r²SCAN, and up to 1.1 and 1.7 too low (MgO), and seven faces' affinities 0.3 and 0.4 eV off on average, and up to 0.9 and 1.2; the surface energy is untested."}, "notes": ["The cut isn't flat, but goes round some atoms.", "The cut breaks 8.9 Ge–O (1.77 to 1.92 Å) and 4.4 Ge–F (1.95 Å) bonds per nm², for the two new faces together.", "The slab is bare and stoichiometric. A learned potential (PET-OMat) chose its cut and starting positions, from which r²SCAN relaxed it, with its middle held. A reconstruction may have been missed.", "The remaining notes are on the crystal's structure and ground state.", "The gap in r²SCAN is typically 20 to 30% too narrow, by our tests."], "caution": "Some of these results are doubtful; see the notes after them.", "values": {"surface_energy_J_per_m2": 0.52, "ionisation_energy_eV": 8.25, "electron_affinity_eV": 5.99, "ionisation_energy_hse06_eV": 9.21, "electron_affinity_hse06_eV": 5.74, "gap_at_face_eV": 2.26, "tensile_surface_stress_averaged_over_directions_N_per_m": -1.6, "outer_atoms_move_out_from_slab_middle_A": {"O": -1.18}}, "structure": {"cell": {"a": 4.57, "b": 5.103, "c": 6.405, "alpha": 101.47, "beta": 109.45, "gamma": 93.33}, "sites": [["Ge", "2i", 0.088, 0.2324, 0.19], ["Ge", "2i", 0.4093, 0.2987, 0.7919], ["O", "2i", 0.1234, 0.1164, 0.8959], ["O", "2i", 0.2873, 0.6262, 0.9039], ["O", "2i", 0.3206, 0.5421, 0.303], ["F", "2i", 0.0981, 0.2371, 0.4977], ["F", "2i", 0.4757, 0.0324, 0.294]], "relaxed_in": "r²SCAN", "starting_structure": "a calculated one from the Open Quantum Materials Database", "slab": {"atoms": 84, "thickness_A": 18.2, "surface_cell": {"a": 6.4, "b": 7.05, "gamma": 94.1}}}, "ground_state": {"method": "r²SCAN", "program": "dft", "energy_above_hull_meV_per_atom": 89, "magnetic_order": "none"}, "notes_on_the_results": {"notes": ["Relaxing forms new Ge–O bonds of 1.82 Å in place of severed ones.", "It moves F atoms by up to 2.3 Å, so the values are of a face that has rearranged, and may no longer end as it was cut.", "Another cut of this face gives 0.59 J/m²."]}, "run_times": {"this_property": ["The learned potential PET-OMat, first guess at the structure, which DFT may not use (14 atoms): 11 s on 4 vCPUs (AMD EPYC).", "The learned potential PET-OMat, screening and relaxations of candidate slabs, 3 runs (at most 128 atoms): from 2.6 min (1 face) to 9.1 min (18 faces) on 16 vCPUs (Intel Xeon), summing to 14 min.", "r²SCAN relaxation in a fixed cell, 8 runs (cell with vacuum): from 19 s (56 atoms, 9 k-points, 7 steps) to 59 s (70 atoms, 12 k-points, 10 steps) on 16 vCPUs, summing to 5.8 min.", "r²SCAN single point, 10 runs (cell with vacuum): from 9 s (42 atoms, 15 k-points) to 51 s (84 atoms, 12 k-points) on 16 vCPUs, summing to 4.5 min.", "r²SCAN single point, 4 runs: from 13 s (14 atoms, 90 k-points) to 36 s (42 atoms, 6 k-points, cell with vacuum) on 4 vCPUs (Intel Xeon), summing to 77 s.", "r²SCAN single point with band energies, 4 runs (cell with vacuum): from 70 s (70 atoms, 15 k-points, bands at 29 k-points) to 94 s (84 atoms, 12 k-points, bands at 20 k-points) on 16 vCPUs (Intel Xeon), summing to 5.3 min.", "r²SCAN single point with band energies, 2 runs (14 atoms, bands at 1 k-point): 8 s (48 k-points) and 9 s (75 k-points) on 4 vCPUs (Intel Xeon).", "HSE06 single point with band energies (14 atoms, 75 k-points, bands at 1 k-point): 31 s on 16 vCPUs (Intel Xeon).", "HSE06 single point, 3 runs (cell with vacuum): from 35 s (42 atoms, 6 k-points) to 82 s (56 atoms, 4 k-points) on 16 vCPUs (Intel Xeon), summing to 3.2 min.", "Together these used 9.1 vCPU-hours.", "These runs were for 4 cuts of its faces together."]}}